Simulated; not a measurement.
{"formula": "Pd3Se2", "space_group": "R32", "property": "optical response and colour of a metal", "method": {"name": "r²SCAN", "program": "dft", "known_error": "In our tests on 21 metals, its reflectance near 633 nm missed the measured one by 4 percentage points in the median, but by 19 to 28 in copper, TiN and AuAl₂, and in an earlier test by 38 in VN."}, "notes": ["The spectrum is that of independent particles, without local fields or spin–orbit coupling. The free electrons' damping isn't calculated, but taken as 0.1 eV. The transitions between bands are smeared by 0.1 eV, and their lifetimes, which would smooth peaks and dips, are left out.", "A reflectance is a flat surface's at normal incidence, and the colour is that of its mirror reflection in daylight. They and ε are means over polarisations. The film is free-standing and has that mean ε, and the sunlight is AM1.5G. The sphere is far smaller than the wavelength, and a value for a range is a mean over photon energy. The dip is the lowest clear local minimum from 390 to 750 nm, and its place is only rough.", "The lowest plasmon is taken as the first energy at which ε₁ rises through zero with an ε₂ under 2, or under 5 if that zero is sharp. The strongest peak of energy loss can lie far higher. Over 8 eV ε₁ often grazes zero, so the plasmon can be many eV wide, and another zero could have counted. Its energy hasn't been tested against measurement."], "caution": "The crystal's structure or ground state is in some doubt; see the notes after the results.", "structure": {"cell": {"a": 6.458, "c": 7.854}, "sites": [["Pd", "9d", 0.2504, 0, 0], ["Se", "6c", 0, 0, 0.2528]], "relaxed_in": "r²SCAN", "starting_structure": "a calculated one from the Open Quantum Materials Database"}, "values": {"unscreened_plasma_energy_of_free_electrons_eV": 3.42, "polarisation_of_plasmon_and_onset": "none, as they are those of the mean ε", "lowest_plasmon_eV": 15.0, "interband_onset_eV": null, "reflectance_percent": {"450 nm": 53, "550 nm": 63, "633 nm": 56, "650 nm": 57}, "permittivity_at_633_nm": {"ε1": -3.9, "ε2": 16}, "dip_in_reflectance": {"wavelength_nm": 630, "reflectance_percent": 56}, "interband_ε2": {"0.5 eV": 23, "0.75 eV": 44, "1 eV": 56, "1.25 eV": 36, "1.5 eV": 21, "2 eV": 17, "3 eV": 6.4, "5 eV": 4.7}, "plasmonic_quality_−ε1/ε2_at_633_nm": 0.24, "colour_CIELAB": {"L*": 82, "a*": -2, "b*": 7, "C*": 7}, "sunlight_absorbed_by_an_opaque_piece_percent": 40, "daylight_through_a_10_nm_film_percent": 30, "width_of_hyperbolic_range_eV": 0.0, "absorption_of_a_small_sphere_in_water_um2_per_um3": {"400 to 700 nm": 26, "700 to 1350 nm": 5.1}, "mean_interband_ε2_from_800_to_2500_nm": 39}, "ground_state": {"method": "r²SCAN", "program": "dft", "energy_above_hull_meV_per_atom": 16, "magnetic_order": "none"}, "notes_on_the_results": {"notes": ["The free electrons' plasma energy is 3.42 eV (3.4 across c and 3.5 along c). The mean ε₁ first rises through zero at 0.47 eV, but with an ε₂ of 33 that is too damped to count as a plasmon. The lowest zero that is sharp, or has little loss, is the plasmon at 15.00 eV.", "Up to 8 eV, the mean ε₂ of the transitions between bands has local peaks of 59 at 0.9 eV and 6.6 at 5.8 eV. It is already over 1 at 0.3 eV, the lowest energy that is looked at, so no onset is given. A clear window, in which it stays under 1 just above the plasmon, is looked for only where the plasmon lies under 5 eV.", "At 633 nm, by axis, ε is −7.0 + 16i across c and 2.3 + 16i along c. Depending on the polarisation, it reflects 60% across c and 48% along c, a contrast of 13 points by the unrounded values.", "Between 0.5 and 5 eV, a small sphere of it in water absorbs with its most prominent peak at 3.28 eV, where its cross-section for each volume is 68 μm² per μm³ and ε is −2.7 + 4.1i for the polarisation that absorbs most. The sphere's plasmon needs ε₁ near −3.5 and a small ε₂.", "From 0.99 eV to 1.14 eV, ε₁ is negative for one polarisation and positive for another, and that is the widest of several such stretches. But to count as hyperbolic it has to be larger in size than ε₂ in both, and no such range is 0.05 eV wide. Within that stretch it comes nearest at 1.03 eV, where ε is −6.5 + 59i across c and 4.2 + 44i along c.", "The remaining notes are on the crystal's structure and ground state.", "Learned potentials relaxed some other structures of this formula and put them higher, and DFT didn't calculate them, so one may still be lower."]}, "run_times": {"this_property": ["r²SCAN single point with independent-particle optics (5 atoms, 686 k-points, 44 empty bands): 31 min on 4 vCPUs (AMD EPYC)."]}}